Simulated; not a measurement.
{"series": "HCl splitting across the bonds of amorphous SrTiO₃", "what_changes": "the bond", "about": "These values are gathered from the members' own records, and the series may have further members that aren't given here. A pair of members is compared in the methods that have both. The methods disagree on it if two put it in opposite orders, each by more than any stated margin, and it's otherwise too close to tell if one is within that margin. Signs are counted likewise. A percentage is null where the mean size is within the margin. Agreement between methods doesn't show that they're right.", "quantities": [{"quantity": "the lowest energy of reaction, in eV", "methods_and_checks": ["Plane-wave PAW DFT in VASP 6.6.1, at Γ, in periodic amorphous cells with no surface, which a learned potential quenched or annealed and DFT relaxed. The learned potential PET-MAD searched the bonds, and r²SCAN+rVV10 repeated a few. The other methods are single points at its structures. A molecule H–Y splits across a bond M–X, to give M–Y and X–H. It reacts, with no second one to help it, and energies have no zero-point term. A top is a path's highest saddle, and its barrier counts from the lowest minimum found before it, inside the film. A lowest value is among the few bonds that DFT repeated, and a typical one is a mean over about three near the potential's median. Energies over the free gas include the strain of making room in a cell of fixed volume, which a surface would spare, and which can outweigh the bonds' own energies in a dense film or for a large molecule. At a metal, Y usually ends among several cations, of which M is only one and needn't be the nearest, so a film's different bonds can give much the same products. In a silicate X may have no second Si, so that the reaction there cuts no bridge between two Si. These reactions missed our thin check against measurements: the lowest energies of reaction were about 1.1 eV (530%) too low, the measured ones lay between our lowest and typical ones, and one of three orders was wrong. In small molecules all four functionals put such tops about 0.2 eV (15%) under CCSD(T)'s, so their agreement doesn't bound the error. A typical value is also unsure by about 0.2 eV (11 to 27%), from the choice of bonds. In films with a metal, a harder search moved values by up to 0.4 eV (about half their size), and a large molecule's typical ones by far more."], "members": [{"member": "Sr–O", "note": "M and X stay bonded.", "r²SCAN+rVV10": -2.09, "r²SCAN": -1.73, "rev-vdW-DF2": -1.77, "PBE0-D3(BJ)": -2.13}, {"member": "Ti–O", "note": "M and X stay bonded. With the gas taken from the path's start, the film relaxes to a form 1.42 eV over its first, so energies over the bare film may be too high by as much.", "r²SCAN+rVV10": -1.56, "r²SCAN": -1.19, "rev-vdW-DF2": -1.23, "PBE0-D3(BJ)": -1.62}], "agreement": {"margin": 0.1, "all methods": {"on_each_member's_sign": {"agree": 2, "disagree": 0}, "on_each_pair's_order": {"agree": 1, "disagree": 0}}, "r²SCAN against r²SCAN+rVV10": {"on_each_member's_sign": {"agree": 2, "disagree": 0}, "on_each_pair's_order": {"agree": 1, "disagree": 0}, "mean_difference": 0.365, "mean_absolute_difference_as_percent_of_the_mean_size": 20.0, "mean_absolute_difference_in_changes_between_members_as_percent_of_their_mean_size": 1.9}, "rev-vdW-DF2 against r²SCAN+rVV10": {"on_each_member's_sign": {"agree": 2, "disagree": 0}, "on_each_pair's_order": {"agree": 1, "disagree": 0}, "mean_difference": 0.325, "mean_absolute_difference_as_percent_of_the_mean_size": 17.8, "mean_absolute_difference_in_changes_between_members_as_percent_of_their_mean_size": 1.9}, "PBE0-D3(BJ) against r²SCAN+rVV10": {"on_each_member's_sign": {"agree": 2, "disagree": 0}, "on_each_pair's_order": {"agree": 1, "disagree": 0}, "mean_difference": -0.05, "mean_absolute_difference_as_percent_of_the_mean_size": 2.7, "mean_absolute_difference_in_changes_between_members_as_percent_of_their_mean_size": 3.8}}}, {"quantity": "a typical energy of reaction, in eV", "methods_and_checks": ["Plane-wave PAW DFT in VASP 6.6.1, at Γ, in periodic amorphous cells with no surface, which a learned potential quenched or annealed and DFT relaxed. The learned potential PET-MAD searched the bonds, and r²SCAN+rVV10 repeated a few. The other methods are single points at its structures. A molecule H–Y splits across a bond M–X, to give M–Y and X–H. It reacts, with no second one to help it, and energies have no zero-point term. A top is a path's highest saddle, and its barrier counts from the lowest minimum found before it, inside the film. A lowest value is among the few bonds that DFT repeated, and a typical one is a mean over about three near the potential's median. Energies over the free gas include the strain of making room in a cell of fixed volume, which a surface would spare, and which can outweigh the bonds' own energies in a dense film or for a large molecule. At a metal, Y usually ends among several cations, of which M is only one and needn't be the nearest, so a film's different bonds can give much the same products. In a silicate X may have no second Si, so that the reaction there cuts no bridge between two Si. These reactions missed our thin check against measurements: the lowest energies of reaction were about 1.1 eV (530%) too low, the measured ones lay between our lowest and typical ones, and one of three orders was wrong. In small molecules all four functionals put such tops about 0.2 eV (15%) under CCSD(T)'s, so their agreement doesn't bound the error. A typical value is also unsure by about 0.2 eV (11 to 27%), from the choice of bonds. In films with a metal, a harder search moved values by up to 0.4 eV (about half their size), and a large molecule's typical ones by far more."], "members": [{"member": "Sr–O", "note": "It's over 3 bonds. M and X stay bonded at 2 of them. A doubt at one of them: With the gas taken from the path's start, the film relaxes to a form 0.81 eV over its first, so energies over the bare film may be too high by as much.", "r²SCAN+rVV10": -0.41, "r²SCAN": -0.06, "rev-vdW-DF2": -0.16, "PBE0-D3(BJ)": -0.47}, {"member": "Ti–O", "note": "It's over 3 bonds. M and X stay bonded at 2 of them. A doubt at one of them: With the gas taken from the path's start, the film relaxes to a form 0.73 eV over its first, so energies over the bare film may be too high by as much.", "r²SCAN+rVV10": 0.04, "r²SCAN": 0.4, "rev-vdW-DF2": 0.29, "PBE0-D3(BJ)": -0.05}], "agreement": {"margin": 0.1, "all methods": {"on_each_member's_sign": {"agree": 0, "disagree": 0, "too_close_to_tell": 2}, "on_each_pair's_order": {"agree": 1, "disagree": 0}}, "r²SCAN against r²SCAN+rVV10": {"on_each_member's_sign": {"agree": 0, "disagree": 0, "too_close_to_tell": 2}, "on_each_pair's_order": {"agree": 1, "disagree": 0}, "mean_difference": 0.355, "mean_absolute_difference_as_percent_of_the_mean_size": 157.8, "mean_absolute_difference_in_changes_between_members_as_percent_of_their_mean_size": 2.2}, "rev-vdW-DF2 against r²SCAN+rVV10": {"on_each_member's_sign": {"agree": 1, "disagree": 0, "too_close_to_tell": 1}, "on_each_pair's_order": {"agree": 1, "disagree": 0}, "mean_difference": 0.25, "mean_absolute_difference_as_percent_of_the_mean_size": 111.1, "mean_absolute_difference_in_changes_between_members_as_percent_of_their_mean_size": 0.0}, "PBE0-D3(BJ) against r²SCAN+rVV10": {"on_each_member's_sign": {"agree": 1, "disagree": 0, "too_close_to_tell": 1}, "on_each_pair's_order": {"agree": 1, "disagree": 0}, "mean_difference": -0.075, "mean_absolute_difference_as_percent_of_the_mean_size": 33.3, "mean_absolute_difference_in_changes_between_members_as_percent_of_their_mean_size": 6.7}}}]}